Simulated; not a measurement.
{"formula": "CrNbO4", "space_group": "I-4m2", "property": "orbital make-up of the electronic states", "method": {"name": "r²SCAN+U (U = 1 eV on Cr), with Löwdin's projections of the states", "program": "our DFT code", "known_error": "In our tests on eleven compounds of Cr to Ni, VASP's U, which acts on other orbitals than our DFT code's, gave the d states 1 to 9 points more of the valence edge, in one made the lowest empty state another band's, and moved the d states' centre up by up to 0.4 eV and the anion's p down by up to 0.6 in the five where those were compared, while another choice of orbitals often changes a share by 10 to 60% of itself."}, "notes": ["Our DFT code projects the states on free atoms' orbitals, made orthogonal by Löwdin's method, and our own script averages over energy, so counts and shares are approximate.", "A shell's centre is the mean energy of the middle 80% of its filled states, over all its element's atoms, and its marks are the means around their 10% and 90% points. Its count includes its share of the bonds, so a formally empty shell has one too.", "What a shell has below the lowest energy that is counted, as in the 2s bands of N, O and F, is left out, so its count can be short.", "Energies are from the valence-band top, and states are counted down to −12 eV. A shell may have gaps between its marks, so its centre is a mean and needn't be a level. Weight in a distant band can pull a mark far out, and the centre too.", "The U lowers the filled states of the shell that it acts on and raises the empty ones, so these figures depend on its size.", "The shares of the highest filled and the lowest empty state are means over any states that are degenerate with them. Those within 0.3 eV can differ, since a flatter band nearby can outweigh that state.", "The rest of the states lies in shells that aren't named, such as most elements' outer s, or in no orbital, as between the atoms. Most metals' empty p shells aren't projected on, so their neighbours' counts and shares take in part of that weight.", "The remaining notes are on the crystal's structure and ground state.", "In our tests on oxides, the gap in r²SCAN with a U missed measured ones by 0.5 eV on average, and was about as often too wide as too narrow.", "r²SCAN+U can choose the wrong magnetic order, or give one to a crystal that really has none."], "caution": "The crystal's structure or ground state is in some doubt; see the notes after the results.", "structure": {"cell": {"a": 3.901, "c": 9.465}, "sites": [["Cr", "2a", 0, 0, 0], ["Nb", "2c", 0, 0.5, 0.25], ["O", "4e", 0, 0, 0.2115], ["O", "4f", 0, 0.5, 0.0417]], "relaxed_in": "r²SCAN+U (U = 1 eV on Cr)", "starting_structure": "a calculated one from the Materials Project"}, "values": {"filled_shells": {"Cr 3d": {"electrons_per_atom": 4.0, "centre_eV": -2.56, "lower_mark_eV": -5.6, "upper_mark_eV": -0.5}, "Nb 4d": {"electrons_per_atom": 2.5, "centre_eV": -5.36, "lower_mark_eV": -6.9, "upper_mark_eV": -2.4}, "O 2p": {"electrons_per_atom": 4.9, "centre_eV": -3.92, "lower_mark_eV": -6.3, "upper_mark_eV": -1.9}}, "shares_within_0.3_eV_of_the_valence_band_top_percent": {"Cr 3d": 55, "O 2p": 32, "Nb 4d": 8, "the rest": 5}, "shares_within_0.3_eV_of_the_conduction_band_bottom_percent": {"Nb 4d": 95, "O 2p": 4, "Cr 3d": 1, "the rest": 1}, "shares_of_the_highest_filled_state_percent": {"Cr 3d": 53, "O 2p": 35, "Nb 4d": 7, "the rest": 5}, "shares_of_the_lowest_empty_state_percent": {"Nb 4d": 100}, "other_spins_edge_below_the_valence_band_top_eV": 1.51, "other_spins_edge_above_the_conduction_band_bottom_eV": 0.02, "top_and_bottom_have_opposite_spins": false}, "ground_state": {"method": "r²SCAN+U", "program": "our DFT code", "energy_above_hull_meV_per_atom": 66, "magnetic_order": "ferromagnetic"}, "notes_on_the_results": {"notes": ["The remaining notes are on the crystal's structure and ground state.", "The crystal lies 66 meV per atom above another structure of this formula, one from Alexandria in space group C2/m."]}, "run_times": {"this_property": ["Our DFT code, r²SCAN+U single point with density of states (6 atoms, 8×8×8 k-mesh, 15×15×15 k-mesh for the density of states, spin-polarised): 42 s on 16 vCPUs (Intel Xeon)."]}}